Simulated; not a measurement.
{"formula": "Y2Rh5CuB2", "space_group": "P4/mbm", "property": "optical response and colour of a metal", "method": {"name": "r²SCAN", "program": "dft", "known_error": "In our tests on 21 metals, its reflectance near 633 nm missed the measured one by 4 percentage points in the median, but by 19 to 28 in copper, TiN and AuAl₂, and in an earlier test by 38 in VN."}, "notes": ["The spectrum is that of independent particles, without local fields or spin–orbit coupling. The free electrons' damping isn't calculated, but taken as 0.1 eV. The transitions between bands are smeared by 0.1 eV, and their lifetimes, which would smooth peaks and dips, are left out.", "A reflectance is a flat surface's at normal incidence, and the colour is that of its mirror reflection in daylight. They and ε are means over polarisations. The film is free-standing and has that mean ε, and the sunlight is AM1.5G. The sphere is far smaller than the wavelength, and a value for a range is a mean over photon energy.", "The lowest plasmon is taken as the first energy at which ε₁ rises through zero with an ε₂ under 2, or under 5 if that zero is sharp. The strongest peak of energy loss can lie far higher. Over 8 eV ε₁ often grazes zero, so the plasmon can be many eV wide, and another zero could have counted. Its energy hasn't been tested against measurement."], "values": {"unscreened_plasma_energy_of_free_electrons_eV": 4.05, "least_unscreened_plasma_energy_over_polarisations_eV": 3.05, "polarisation_of_plasmon_and_onset": "along c", "lowest_plasmon_eV": 13.08, "interband_onset_eV": null, "reflectance_percent": {"450 nm": 48, "550 nm": 53, "633 nm": 58, "650 nm": 58}, "permittivity_at_633_nm": {"ε1": -1.9, "ε2": 22}, "interband_ε2": {"0.5 eV": 43, "0.75 eV": 34, "1 eV": 20, "1.25 eV": 20, "1.5 eV": 34, "2 eV": 21, "3 eV": 13, "5 eV": 10}, "plasmonic_quality_−ε1/ε2_at_633_nm": 0.08, "colour_CIELAB": {"L*": 78, "a*": 2, "b*": 6, "C*": 6}, "sunlight_absorbed_by_an_opaque_piece_percent": 44, "daylight_through_a_10_nm_film_percent": 24, "width_of_hyperbolic_range_eV": 0.0, "absorption_of_a_small_sphere_in_water_um2_per_um3": {"400 to 700 nm": 16, "700 to 1350 nm": 4.5}, "mean_interband_ε2_from_800_to_2500_nm": 28}, "structure": {"cell": {"a": 9.393, "c": 3.17}, "sites": [["Y", "4g", 0.176, 0.676, 0], ["Rh", "2c", 0, 0.5, 0.5], ["Rh", "8j", 0.0697, 0.219, 0.5], ["Cu", "2a", 0, 0, 0], ["B", "4g", 0.3758, 0.8758, 0]], "relaxed_in": "r²SCAN", "starting_structure": "a calculated one from the Alexandria database"}, "ground_state": {"method": "r²SCAN", "program": "dft", "energy_above_hull_meV_per_atom": 59, "magnetic_order": "none"}, "notes_on_the_results": {"notes": ["The free electrons' plasma energy is 4.05 eV (3.1 across c and 5.5 along c). The plasmon is given for light polarised along c, where the crystal conducts best. That polarisation's ε₁ first rises through zero at 1.26 eV, but with an ε₂ of 24 that is too damped to count as a plasmon. The lowest zero that is sharp, or has little loss, is the plasmon at 13.08 eV.", "Up to 8 eV, the mean ε₂ of the transitions between bands has a local peak of 34 at 1.5 eV. For light polarised along c, the ε₂ of the transitions between bands is already over 1 at 0.3 eV, the lowest energy that is looked at, so no onset is given. A clear window, in which it stays under 1 just above the plasmon, is looked for only where the plasmon lies under 5 eV.", "At 633 nm, by axis, ε is 1.3 + 24i across c and −8.3 + 19i along c. Depending on the polarisation, it reflects 56% across c and 63% along c, a contrast of 7 points.", "The absorption of a small sphere of it in water has no strong, clear peak between 0.5 and 5 eV, but rises to 46 μm² per μm³ by 5 eV. The sphere's plasmon needs ε₁ near −3.5 and a small ε₂.", "From 1.47 eV to 2.13 eV, ε₁ is negative for one polarisation and positive for another, and that is the widest of several such stretches. But to count as hyperbolic it has to be larger in size than ε₂ in both, and no such range is 0.05 eV wide. Within that stretch it comes nearest at 1.60 eV, where ε is 7.0 + 33i across c and −6.0 + 30i along c."]}, "run_times": {"this_property": ["r²SCAN single point with independent-particle optics (20 atoms, 224 k-points, 112-point k-mesh for the optics, 293 bands, k·p interpolation between the k-points): 7.6 min on 4 vCPUs (Intel Xeon)."]}}